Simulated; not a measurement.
{"formula": "TmSbO4", "space_group": "P2_1/c", "property": "effective masses", "method": {"name": "r²SCAN without spin–orbit coupling or phonons, as the bare bands' conductivity masses, averaged over each edge's carriers at 300 K", "program": "Our DFT code and BoltzTraP2 26.3.1"}, "notes": ["A carrier's mass is the harmonic mean over directions.", "The distance to the next band is the least at one k-point, among the states within 0.1 eV of the edge.", "Real 4f levels, which are left out, can lie within the gap, and then take the place of a band edge.", "Coordinates of k are in the reciprocal axes of the conventional cell.", "The remaining notes are on the crystal's structure and ground state.", "Tm is calculated as trivalent, with its 4f electrons held in the core, so their moment and levels are left out. Its PAW file is pslibrary's, regenerated with an added f projector that was set by agreement with VASP.", "Tm's empty 4f level may really lie below the conduction band, and narrow the gap.", "The gap in r²SCAN is usually too narrow, unless a real 4f level lies inside it.", "The ground state's values with spin–orbit coupling are our DFT code's without it, plus the changes that VASP finds in r²SCAN, since our DFT code can't add it with our PAW files that hold 4f electrons in the core."], "caution": "Some of these results are doubtful; see the notes after them.", "values": {"electron_mass_mₑ": 0.5, "electron_masses_by_direction_mₑ": {"along b": 0.44, "at 3° from the normal to the ab plane": 0.51, "at 3° from a": 0.56}, "electron_density_of_states_mass_mₑ": 0.48, "effective_density_of_conduction_states_at_300_K_per_cm3": 8.5e+18, "conduction_bottom_at": "Γ", "distance_to_the_next_conduction_band_eV": 1.63, "hole_mass_mₑ": 4.9, "hole_masses_by_direction_mₑ": {"at 19° from [101]": 3.9, "along b": 4.6, "at 20° from [10−1]": 7.5}, "hole_density_of_states_mass_mₑ": 6.6, "effective_density_of_valence_states_at_300_K_per_cm3": 4.3e+20, "valence_top_at": "near k = (0.28, 0, 0.44)", "distance_to_the_next_valence_band_eV": 0.0}, "structure": {"cell": {"a": 7.524, "b": 5.272, "c": 7.415, "beta": 98.38}, "sites": [["Tm", "4e", 0.1447, 0.2254, 0.3862], ["Sb", "4e", 0.3363, 0.7314, 0.1913], ["O", "4e", 0.1109, 0.5243, 0.1752], ["O", "4e", 0.1789, 0.0151, 0.1165], ["O", "4e", 0.3289, 0.6133, 0.9372], ["O", "4e", 0.4308, 0.0954, 0.8096]], "relaxed_in": "r²SCAN", "starting_structure": "a calculated one from the Materials Project"}, "ground_state": {"method": "r²SCAN", "program": "our DFT code", "energy_above_hull_meV_per_atom": 0, "magnetic_order_without_4f_moments": "none"}, "notes_on_the_results": {"on_the_method": {"known_error": "We have no test on bands as narrow as its holes', whose masses depend strongly on the functional, and whose real carriers often hop as small polarons."}}, "run_times": {"this_property": ["Our DFT code, r²SCAN single point with band energies, 5 runs (24 atoms, 32 k-points): from 23 s (bands at 320 k-points) to 32 s (bands at 295 k-points) on 16 vCPUs (Intel Xeon), summing to 2.2 min.", "Our DFT code, r²SCAN single point with band energies (24 atoms, 32 k-points, bands at 1 k-point): 11 s on 4 vCPUs (Intel Xeon).", "BoltzTraP2, band interpolation and Boltzmann transport (24 atoms, 8 bands, 539 irreducible k-points): 9 s on 4 vCPUs (AMD EPYC).", "Together these used 36 vCPU-minutes."]}}